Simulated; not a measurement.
{"formula": "K4CaU3O12", "space_group": "Im-3m", "property": "spin–orbit splittings at the band edges", "method": {"name": "r²SCAN with spin–orbit coupling", "program": "dft", "known_error": "In our tests on 11 semiconductors with no atom heavier than tellurium, r²SCAN's split-off energies were typically 5% under the measured ones (in Carrier and Wei, arXiv:cond-mat/0403409), while its gaps are usually too narrow, and its spin splittings have had only one test against measurement (Sakano et al., arXiv:1205.3005)."}, "notes": ["The bands, and so the gap, were made self-consistent with spin–orbit coupling, with no atom moved.", "The crystal has an inversion, which with time reversal keeps every level twofold, so no band's spins are split.", "The remaining notes are on the crystal's structure and ground state.", "Where empty 5f levels set the gap, that in r²SCAN can be far narrower than a hybrid functional's, and we haven't tested it against measurement.", "With spin–orbit coupling a gap in r²SCAN is usually too narrow, so it needn't be nearer the real one than the gap without."], "structure": {"cell": {"a": 8.602}, "sites": [["K", "8c", 0.25, 0.25, 0.25], ["Ca", "2a", 0, 0, 0], ["U", "6b", 0, 0.5, 0.5], ["O", "12d", 0.25, 0, 0.5], ["O", "12e", 0.2734, 0, 0]], "relaxed_in": "r²SCAN", "starting_structure": "a measured one from the Crystallography Open Database"}, "values": {"r²SCAN_gap_without_the_coupling_eV": 2.4, "r²SCAN_gap_with_the_coupling_eV": 1.8, "valence_top_at": "Γ", "conduction_bottom_at": "H", "valence_spin_splitting_meV": 0, "valence_spin_splitting_coefficient_α_eV_Å": 0, "conduction_spin_splitting_meV": 0, "conduction_spin_splitting_coefficient_α_eV_Å": 0}, "ground_state": {"method": "r²SCAN", "program": "dft", "energy_above_hull_meV_per_atom": 0, "magnetic_order": "none"}, "notes_on_the_results": {"notes": ["Without the coupling, the valence edge at Γ is a threefold level. With it, the second pair of levels there lies under 1 meV lower than the first, and the third 646 meV lower. The closest fit to one threefold level has a split-off energy of 646 meV. That doesn't count as a value, since without the coupling another level lies only 286 meV beyond it, and may be among those pairs.", "Without the coupling, the conduction edge isn't a threefold level that lies clear of the other bands, so it gets no split-off energy."]}, "run_times": {"this_property": ["r²SCAN+SOC single point with band energies (20 atoms, 3×3×3 k-mesh, with a search for the band edges over many further k-points): 77 s on 16 vCPUs (AMD EPYC)."]}}